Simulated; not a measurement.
{"formula": "C6H4Ag2N8", "space_group": "Pna2_1", "property": "point defect", "of": {"defect": "N vacancy", "site": ["N", "4a", 0.1491, 0.2803, 0.4725]}, "method": {"name": "DD-RSH-CAM supercell at one k-point, with the atoms held where r²SCAN+rVV10 left them after a search in PBEsol, and corrected for its size", "program": "VASP 6.6.1, with our DFT code for the band gap and the permittivities, and pydefect 0.10.1 for the correction", "known_error": "Seven anion vacancies' levels were 0.2 eV from measured ones on average."}, "notes": ["The exact exchange is cut off at 8.6 Å, the radius of a sphere of the supercell's volume, but the nearest images lie only 10.5 Å apart. A bond's or an ion's electrons spread over an Å or two, so they partly exchange with their own copies, which lowers the valence band, and can put a level in DD-RSH-CAM too high in the gap by perhaps 0.2 eV.", "The remaining notes are on the crystal's structure and ground state.", "r²SCAN makes azides too stable beside N₂. So an azide can seem stable though the real one would release energy by giving off N₂.", "The gap in r²SCAN+rVV10 is typically 20 to 30% too narrow, by our tests."], "caution": "Some of these results are doubtful; see the notes after them.", "structure": {"cell": {"a": 12.65, "b": 3.493, "c": 19.871}, "sites": [["Ag", "4a", 0.1447, 0.1579, 0], ["Ag", "4a", 0.15, 0.7929, 0.3896], ["C", "4a", 0.1386, 0.6438, 0.6753], ["C", "4a", 0.1427, 0.3927, 0.7907], ["C", "4a", 0.1543, 0.9729, 0.1542], ["C", "4a", 0.1883, 0.7113, 0.6145], ["C", "4a", 0.1969, 0.9052, 0.2173], ["C", "4a", 0.1964, 0.4846, 0.7281], ["N", "4a", 0.0079, 0.6694, 0.0359], ["N", "4a", 0.0194, 0.2742, 0.8595], ["N", "4a", 0.0374, 0.3787, 0.7966], ["N", "4a", 0.0693, 0.305, 0.5036], ["N", "4a", 0.1101, 0.2265, 0.8917], ["N", "4a", 0.1491, 0.2803, 0.4725], ["N", "4a", 0.1889, 0.2986, 0.8491], ["N", "4a", 0.2103, 0.1219, 0.1032], ["H", "4a", 0.0558, 0.7122, 0.6817], ["H", "4a", 0.0734, 0.8957, 0.1426], ["H", "4a", 0.1461, 0.8384, 0.573], ["H", "4a", 0.1472, 0.7795, 0.2559]], "relaxed_in": "r²SCAN+rVV10", "starting_structure": "a measured one from the Crystallography Open Database"}, "values": {"stable_charges": null, "transition_levels": null}, "ground_state": {"method": "r²SCAN+rVV10", "program": "our DFT code", "energy_above_hull_meV_per_atom": 359, "magnetic_order": "none"}, "notes_on_the_results": {"notes": ["Charges from +3 to −1 were calculated, in a supercell of 240 atoms whose images lie 10.5 Å apart. There, at one mean-value k-point, away from Γ, VASP relaxed nine defect structures with PBEsol, and then, with r²SCAN+rVV10, the best at each charge that the defect held. A relaxation stops, often at its first step in the second functional, once it is predicted to gain under 4 meV more in the first or 8 meV in the second, and that gain is counted. One that runs out of steps may have up to 50 meV left. The size correction (after Kumagai and Oba) uses a static permittivity taken as 4.9 to 6.0 by axis. In our DFT code's perturbation theory with r²SCAN a polar vibration is too near zero in frequency to fix the permittivity, and that vibration is taken as real and very soft. Of three sites it is on the one that is lowest at a charge of +1, by 3.70 and 4.62 eV in PBEsol. Its other charges were started only there, and on another site its levels may differ. Of the eight sites that N has, only three were calculated.", "VASP then ran DD-RSH-CAM on two of the defect's structures and on the perfect cell, with the atoms held. Those are the states that were stable in r²SCAN or might become so, and the hybrid hasn't tested any other charge. The valence-band top is the perfect cell's highest level, moved by r²SCAN's step from its k-point to the true top, and the gap of 4.4 eV is DD-RSH-CAM's by our DFT code. DD-RSH-CAM's share of exact exchange falls from 100% at short range to 28% at long range, which is the inverse of the crystal's electronic permittivity, and is half way between at 0.4 Å.", "Its levels in DD-RSH-CAM aren't settled, since the exact exchange reaches too far for a supercell of this shape.", "Counting from the valence-band top, the study from r²SCAN+rVV10's energies, in HSE06's gap of 2.8 eV, has (+1/0) at 1.91 eV. That puts (+1/0) 0.93 eV below HSE06's conduction-band bottom. That study's energy at a charge of 0 isn't plain r²SCAN's, whose self-interaction tends to spread a carrier. The trapped electron's energy is taken from its orbital, as calculated in the same structure without that carrier.", "These further numbers aren't settled. By DD-RSH-CAM's own states, at +1 and 0, (+1/0) lies 0.80 eV below the conduction-band bottom.", "The remaining notes are on the crystal's structure and ground state.", "Its volume ends 5% smaller than in the measured structure from which it began."]}, "run_times": {"this_property": ["Our DFT code, r²SCAN DFPT permittivity and Born charges with their ground state (80 atoms, 20 k-points, further k-points of its own for the field's response): 76 s on 16 vCPUs (Intel Xeon).", "Our DFT code, RPA@r²SCAN dielectric matrix at one q-point with its ground state (80 atoms, 3 k-points, 3,663 empty bands, 100 eV screening cutoff): 21 min on 16 vCPUs (Intel Xeon).", "Our DFT code, DD-RSH-CAM single point (80 atoms, 10 k-points): 8.0 min on 32 vCPUs (Intel Xeon).", "Our DFT code, DD-RSH-CAM's screened stand-in single point with band energies (80 atoms, 10 k-points, bands at 2 k-points): 10 min on 32 vCPUs (Intel Xeon).", "Our DFT code, r²SCAN single point, 2 runs (80 atoms): 19 s (12 k-points) and 85 s (54 k-points) on 16 vCPUs (Intel Xeon).", "Our DFT code, r²SCAN single point with band energies, 3 runs (80 atoms): from 30 s (12 k-points, bands at 8 k-points) to 48 s (24 k-points, bands at 4 k-points) on 16 vCPUs (Intel Xeon), summing to 2.0 min.", "Our DFT code, HSE06 single point with band energies (80 atoms, 10 k-points, bands at 2 k-points): 6.5 min on 32 vCPUs (Intel Xeon).", "Our DFT code, r²SCAN DFPT Γ-point phonons, permittivity and Born charges with their ground state (80 atoms, 20 k-points, further k-points of its own for the field's response): 26 min on 16 vCPUs (Intel Xeon).", "pydefect, finite-size charge corrections, 19 runs: 3 to 41 s each on 4 vCPUs, summing to 4.2 min.", "Its runs, timed or not, include those on the perfect crystal, and the semilocal search for the defect's structures."]}}